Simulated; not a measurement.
{"formula": "CuGaSeS", "space_group": "I2_12_12_1", "property": "point defect", "of": {"defect": "Ga on Cu's site"}, "method": {"name": "r²SCAN supercell at one k-point, searched from several starting structures in PBEsol, corrected for its size, and set against HSE06's band edges", "program": "VASP 6.6.1, with our DFT code for the band edges and the permittivity, and pydefect 0.10.1 for the correction", "known_error": "This sort of defect wasn't checked systematically, but donors' levels deeper than 0.1 eV were 0.4 eV from measured ones on average, and anion vacancies' 0.6 eV; formation energies were 0.5 eV off for Schottky and Frenkel pairs, nearly all in halides, and a like calculation of neutral oxygen vacancies was 0.8 eV off."}, "notes": ["Charges from +2 to 0 were calculated, in a supercell of 48 atoms whose images lie 10.2 Å apart. There, at one mean-value k-point, away from Γ, VASP relaxed twelve defect structures with PBEsol, and then, with r²SCAN, the best at each charge that the defect held. A relaxation stops, often at its first step in the second functional, once it is predicted to gain under 4 meV more in the first or 8 meV in the second, and that gain is counted. One that runs out of steps may have up to 50 meV left. The size correction (after Kumagai and Oba) uses a static permittivity of 10.4 to 11.2 by axis.", "Only the nearest neighbours are listed, so longer bonds may be left out.", "The remaining notes are on the crystal's structure and ground state.", "r²SCAN puts Cu's and Ag's filled d levels too high, so such a compound's gap is typically 0.6 to 1.1 eV too narrow, and can close."], "caution": "Some of these results are doubtful; see the notes after them.", "values": {"host_band_gap_eV": 1.74, "stable_charges": null, "transition_levels": [{"charges": "+2/+1", "above_valence_band_eV": null, "below_conduction_band_eV": null}, {"charges": "+1/0", "above_valence_band_eV": null, "below_conduction_band_eV": null}], "formation_energy_with_fermi_level_at_valence_band_top_eV": {"+2": -0.38, "+1": null, "0": 2.09}, "formation_energy_with_fermi_level_in_mid_gap_eV": null, "growth_for_these_energies": {"favours_the_defect": "most", "chemical_potentials_from_elements_at_0_K_eV": {"Ga": -0.47, "Cu": 0.0}, "in_equilibrium_with": ["the phases into which the crystal would decompose, in its place", "solid CuGaSe₂ from the Materials Project", "solid GaSe from the Materials Project"]}, "opposite_growth": {"chemical_potentials_from_elements_at_0_K_eV": {"Ga": -1.34, "Cu": 0.0}, "in_equilibrium_with": ["the phases into which the crystal would decompose, in its place", "solid CuGaSe₂ from the Materials Project", "solid Cu₂GaSe₃ from OQMD"], "adds_to_formation_energy_eV": 0.87}, "unpaired_electrons": {"+2": 0, "+1": 1, "0": 0}}, "structure": {"cell": {"a": 5.437, "b": 5.477, "c": 10.821}, "sites": [["Cu", "4c", 0, 0.25, 0.1101], ["Ga", "4c", 0, 0.25, 0.6216], ["Se", "4a", 0.7593, 0, 0.25], ["S", "4b", 0.25, 0.9949, 0]], "relaxed_in": "r²SCAN", "starting_structure": "a calculated one from the Materials Project"}, "ground_state": {"method": "r²SCAN", "program": "our DFT code", "energy_above_hull_meV_per_atom": 8, "magnetic_order": "none"}, "notes_on_the_results": {"notes": ["Aligned by the mean electrostatic potential, HSE06's valence-band top lies 0.64 eV below r²SCAN's, and its conduction-band bottom 0.19 eV above r²SCAN's, whose gap is 0.91 eV with the supercell's settings. Unless it is said below, a deep level stays put while those edges move, so its depth changes by that edge's shift.", "At a charge of +2, it has 2 S at 2.32 Å and 2 Se at 2.40 Å, where Cu had 2 S at 2.28 Å and 2 Se at 2.42 Å. At a charge of 0, it has 2 S at 2.50 to 2.59 Å, 1 Se at 2.61 Å, 1 Cu at 2.65 Å and 2 Ga at 2.85 to 3.01 Å, where Cu had 2 S at 2.28 Å and 2 Se at 2.42 Å (of which 1 Se is now 3.49 Å away), and lies 1.3 Å off the site. At a charge of +1 the defect has the localised electron. 33% of its orbital is on one Ga, with 23% in all on two S and 16% in all on two Se nearby. The Ga's 2 bonds to S, of 2.32 Å, lengthen by 0.15 Å, and its 2 bonds to Se, of 2.40 Å, lengthen by 0.14 Å.", "These energies put the crystal 8 meV per atom above its competing phases of other formulas, which is within the functional's error, so it is taken as level with them, which narrows the chemical potentials' range or fixes them.", "The following capture's numbers are only for information, and aren't settled, since the energy of one of its two charges isn't. At a charge of +1 the defect can capture a hole from the valence-band top, which frees 1.22 eV. The atoms then move, by 3.2 amu^½ Å in mass-weighted distance, and give 0.49 eV to phonons, so the emission peaks at 0.73 eV. Of that relaxation, 0.05 eV is the correction for the cell's size, mostly for the ions' polarisation beyond it. The motion and its forces are only those within the cell. By the forces that set off that motion, the phonons' mean energy is 28 meV, and so the Huang–Rhys factor is 18. That makes the band 0.27 eV wide at half its height in the cold, and 0.39 eV at 300 K. The two states' parabolas cross 0.27 eV up, which is the classical barrier to capture without light. Any error in HSE06's gap passes into these energies.", "No run was made at a negative charge, since the search stops where PBEsol shows no level of the defect's own for more electrons, so such a state isn't ruled out.", "At a charge of +1 the electron is loosely trapped. In our tests such ones came out up to 1.1 eV deeper than in HSE06, so that charge's energy and levels aren't settled. That charge may be the lowest in mid-gap, so the energy there isn't settled.", "These numbers aren't settled, and are only for information. The charges that came out stable are +2, +1 and 0. With the Fermi level at the valence-band top, the formation energy came out at 0.84 eV at a charge of +1. A localised carrier's energy is from an orbital of the distorted cell without it, and moves with its band edge from r²SCAN to HSE06. Counted from the valence-band top, the runs put the level (+2/+1) at 1.22 eV and the level (+1/0) at 1.25 eV. In mid-gap the formation energy came out at 1.37 eV.", "With the Fermi level less than 0.19 eV above the valence-band top its energy is below zero, so it would form until it had pushed the Fermi level back."]}, "run_times": {"this_property": ["Our DFT code, r²SCAN single point (8 atoms, 72 k-points): 7 s on 4 vCPUs (Intel Xeon 6975P-C).", "Our DFT code, HSE06 single point with band energies (8 atoms, 5×5×5 k-mesh, bands at 1 k-point): 80 s on 16 vCPUs (AMD EPYC).", "Our DFT code, r²SCAN single point with band energies (8 atoms, 128 k-points, bands at 4 k-points): 19 s on 4 vCPUs (AMD EPYC).", "Our DFT code, r²SCAN DFPT Γ-point phonons, permittivity and Born charges with their ground state (8 atoms, 128 k-points, 10×10×10 k-mesh for the density and further k-points of its own for the field's response): 81 s on 16 vCPUs (AMD EPYC).", "pydefect, finite-size charge corrections, 14 runs: 2 to 5 s each on 4 vCPUs, summing to 36 s.", "Its runs, timed or not, include those on the perfect crystal, and any on an element, but not those behind its hull of competing phases."]}}